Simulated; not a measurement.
{"formula": "MgAl2S4", "space_group": "R-3m", "property": "point defect", "of": {"defect": "Sc on Mg's site"}, "method": {"name": "HSE06 supercell at one k-point, with the atoms held where r²SCAN+rVV10 left them after a search in PBEsol, and corrected for its size", "program": "VASP 6.6.1, with our DFT code for the band gap and the permittivities, and pydefect 0.10.1 for the correction"}, "notes": ["Charges from +1 to −1 were calculated, in a supercell of 49 atoms whose images lie 9.8 Å apart. There, at one mean-value k-point, away from Γ, VASP relaxed ten defect structures with PBEsol, and then, with r²SCAN+rVV10, the best at each charge that the defect held. A relaxation stops, often at its first step in the second functional, once it is predicted to gain under 4 meV more in the first or 8 meV in the second, and that gain is counted. One that runs out of steps may have up to 50 meV left. The size correction (after Kumagai and Oba) uses a static permittivity of 5.8 to 8.6 by axis.", "VASP then ran HSE06 on four of the defect's structures and on the perfect cell, with the atoms held. Those are the states that were stable in r²SCAN or might become so, with any other spin that lay lowest in PBEsol but that neither of the two could hold, and the hybrid hasn't tested any other charge. The valence-band top is the perfect cell's highest level, moved by r²SCAN's step from its k-point to the true top, and the gap of 3.0 eV is HSE06's by our DFT code.", "Only the nearest neighbours are listed, so longer bonds may be left out.", "The remaining notes are on the crystal's structure and ground state.", "The gap in r²SCAN+rVV10 is typically 20 to 30% too narrow, by our tests."], "caution": "Some of these results are doubtful; see the notes after them.", "values": {"host_band_gap_eV": 2.98, "stable_charges": [1, -1], "transition_levels": [{"charges": "+1/-1", "above_valence_band_eV": 2.52, "below_conduction_band_eV": 0.46}]}, "structure": {"cell": {"a": 3.685, "c": 36.643}, "sites": [["Mg", "3a", 0, 0, 0], ["Al", "6c", 0, 0, 0.2369], ["S", "6c", 0, 0, 0.1224], ["S", "6c", 0, 0, 0.2957]], "relaxed_in": "r²SCAN+rVV10", "starting_structure": "a calculated one from the Materials Project"}, "ground_state": {"method": "r²SCAN+rVV10", "program": "our DFT code", "energy_above_hull_meV_per_atom": 38, "magnetic_order": "none"}, "notes_on_the_results": {"notes": ["As the Fermi level rises through the gap, the defect's charge goes from +1 to −1. (+1/−1) lies 2.52 eV above the valence-band top and 0.46 eV below the conduction-band bottom. It takes more than one electron at once (negative U), and there the charge 0 lies 0.34 eV higher.", "Counting from the valence-band top, the study from r²SCAN+rVV10's energies, in the same gap, has (+1/−1) at 2.53 eV.", "At a charge of +1, it has 6 S at 2.54 Å, where Mg had 6 S at 2.54 Å. At a charge of −1, it has 6 S at 2.50 to 2.59 Å, where Mg had 6 S at 2.54 Å.", "Where Sc has a partly filled d or f shell, its levels are less sure, since its structures and spins come from semilocal functionals, and a hybrid too can misplace such a shell. Not every starting structure settled in the search for a distortion that traps an electron at a charge of +1, so a lower state at a charge of 0 may have been missed. At a charge of −1 the extra electrons spread widely from each of the search's usual starting structures that settled in PBEsol, whose conduction band lies too low. So three distorted starting structures were relaxed again at a k-point where that band lies 0.21 eV higher. The lowest structure that kept those electrons localised was relaxed in r²SCAN+rVV10 at the usual k-point, and kept them there too.", "HSE06 often makes so wide a gap too narrow, by a few tenths of an eV or, in the widest, by over 2 eV, so levels may lie further from one edge or both than is given, and one just inside the true gap may be missed.", "The remaining notes are on the crystal's structure and ground state.", "The crystal lies 38 meV per atom above another structure of this formula, a measured one (COD 1536643) in space group Pnma."], "on_the_method": {"known_error": "Twenty donors' levels were 0.13 eV from measured ones on average, but the eight deeper than 0.1 eV were 0.3 off and the worst 1.2."}}, "run_times": {"this_property": ["Our DFT code, r²SCAN single point, 2 runs (7 atoms): 4 s (100 k-points) and 5 s (256 k-points) on 4 vCPUs (AMD EPYC).", "Our DFT code, r²SCAN single point with band energies, 2 runs (7 atoms, 100 k-points): 4 s (bands at 19 k-points) and 5 s (bands at 59 k-points) on 4 vCPUs (AMD EPYC).", "Our DFT code, HSE06 single point with band energies (7 atoms, 100 k-points, bands at 2 k-points): 28 s on 16 vCPUs (AMD EPYC).", "Our DFT code, r²SCAN single point with band energies (7 atoms, 128 k-points, bands at 4 k-points): 8 s on 4 vCPUs (AMD EPYC).", "Our DFT code, r²SCAN DFPT Γ-point phonons, permittivity and Born charges with their ground state (7 atoms, 121 k-points, further k-points of its own for the field's response): 15 s on 16 vCPUs (AMD EPYC).", "pydefect, finite-size charge corrections, 18 runs: 2 to 3 s each on 4 vCPUs (AMD EPYC), summing to 38 s.", "Its runs, timed or not, include those on the perfect crystal, and the semilocal search for the defect's structures."]}}